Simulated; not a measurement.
{"formula": "Sr3WO6", "space_group": "P2_1/c", "property": "point defect", "of": {"defect": "Nb on W's site"}, "method": {"name": "HSE06 supercell at one k-point, with the atoms held where r²SCAN left them after a search in PBEsol, and corrected for its size", "program": "VASP 6.6.1, with our DFT code for the band gap and the permittivities, and pydefect 0.10.1 for the correction"}, "notes": ["Charges from +1 to −1 were calculated, in a supercell of 80 atoms whose images lie 11.6 Å apart. There, at one mean-value k-point, away from Γ, VASP relaxed eleven defect structures with PBEsol, and then, with r²SCAN, the best at each charge that the defect held. A relaxation stops, often at its first step in the second functional, once it is predicted to gain under 4 meV more in the first or 8 meV in the second, and that gain is counted. One that runs out of steps may have up to 50 meV left. The size correction (after Kumagai and Oba) uses a static permittivity of 18 to 25 by axis.", "Where Nb has a partly filled d or f shell, its levels are less sure, since its structures and spins come from semilocal functionals, and a hybrid too can misplace such a shell.", "This Nb has no valence electron left to give once the defect's charge is −1, so at +1 the further holes are on the host's atoms. Only the nearest neighbours are listed, so longer bonds may be left out.", "In such a compound of W, HSE06's gap may be too wide as well as too narrow, and the levels' depths err with it.", "The remaining notes are on the crystal's structure and ground state.", "In a wide-gap oxide of Ti, V, Nb, Ta, Mo or W, the gap in r²SCAN is typically 0 to 15% below the measured edge of absorption, by our tests."], "caution": "Some of these results are doubtful; see the notes after them.", "values": {"host_band_gap_eV": 4.53, "stable_charges": null, "transition_levels": [{"charges": "+1/-1", "above_valence_band_eV": null, "below_conduction_band_eV": null}]}, "structure": {"cell": {"a": 5.821, "b": 6.07, "c": 10.18, "beta": 124.89}, "sites": [["Sr", "2a", 0, 0, 0], ["Sr", "4e", 0.2314, 0.0519, 0.7454], ["W", "2d", 0.5, 0, 0.5], ["O", "4e", 0.1858, 0.1731, 0.4552], ["O", "4e", 0.2697, 0.7371, 0.4355], ["O", "4e", 0.385, 0.0467, 0.2828]], "relaxed_in": "r²SCAN", "starting_structure": "a calculated one from the Materials Project"}, "ground_state": {"method": "r²SCAN", "program": "our DFT code", "energy_above_hull_meV_per_atom": 6, "magnetic_order": "none"}, "notes_on_the_results": {"notes": ["VASP then ran HSE06 on three of the defect's structures and on the perfect cell, with the atoms held. Those are the states that were stable in r²SCAN or might become so, with any other spin that lay lowest in PBEsol but that neither of the two could hold, and the hybrid hasn't tested any other charge. The valence-band top is the perfect cell's highest level, moved by r²SCAN's step from its k-point to the true top, and the gap of 4.5 eV is HSE06's by our DFT code. These values leave out spin–orbit coupling, which narrows the ground state's gap by 0.05 eV.", "The study in r²SCAN has these doubts. At a charge of +1, but for the move of the valence-band top to HSE06's, holes are bound hardly more deeply than in the perfect crystal, if at all, and may lie on the host. So that charge isn't counted. Whether a charge more positive than −1 is stable isn't known, since that turns on an energy that this method can't give. The hybrid ran only on its structures, so a level beside a charge of +1 isn't settled here either.", "As the Fermi level rises through the gap, the defect's charge seems to go from +1 to −1. (+1/−1) isn't settled, and came out 1.17 eV above the valence-band top and 3.36 eV below the conduction-band bottom. It takes more than one electron at once (negative U), and there the charge 0 lies 0.25 eV higher.", "Counting from the valence-band top, the study from r²SCAN's energies, in the same gap, has (+1/−1) at 1.06 eV. Not all of that study's levels are settled.", "At a charge of −1, it has 6 O at 2.00 to 2.03 Å, where W had 6 O at 1.93 Å. At a charge of +1, it has 6 O at 1.89 to 2.20 Å, where W had 6 O at 1.93 Å, and one O atom has moved 0.9 Å off its site, and two O have formed a bond of 1.51 Å.", "At a charge of +1, HSE06 leaves a force of 0.7 eV/Å, net of any in the perfect cell, on an atom, so that state might gain up to some tenths of an eV by relaxing.", "The remaining notes are on the crystal's structure and ground state.", "The crystal lies 6 meV per atom above another structure of this formula, one from the Materials Project in space group P1."], "on_the_method": {"known_error": "Only two deep acceptors' levels were checked, which were 0.06 and 0.13 eV deeper than measured."}}, "run_times": {"this_property": ["Our DFT code, r²SCAN single point (20 atoms, 36 k-points): 14 s on 4 vCPUs (AMD EPYC).", "Our DFT code, HSE06 single point with band energies (20 atoms, 24 k-points, bands at 5 k-points): 94 s on 16 vCPUs (AMD EPYC).", "Our DFT code, r²SCAN single point with band energies (20 atoms, 64 k-points, bands at 4 k-points): 21 s on 4 vCPUs (AMD EPYC).", "Our DFT code, r²SCAN DFPT Γ-point phonons, permittivity and Born charges with their ground state (20 atoms, 36 k-points, further k-points of its own for the field's response): 51 s on 16 vCPUs (AMD EPYC).", "pydefect, finite-size charge corrections, 12 runs: 2 to 3 s each on 4 vCPUs, summing to 26 s.", "Its runs, timed or not, include those on the perfect crystal, and the semilocal search for the defect's structures."]}}